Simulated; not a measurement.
{"formula": "B3AsO6", "space_group": "C2", "property": "spin–orbit splittings at the band edges", "method": {"name": "r²SCAN with spin–orbit coupling", "program": "dft", "known_error": "In our tests on 11 semiconductors with no atom heavier than tellurium, r²SCAN's split-off energies were typically 5% under the measured ones (in Carrier and Wei, arXiv:cond-mat/0403409), while its gaps are usually too narrow, and its spin splittings have had only one test against measurement (Sakano et al., arXiv:1205.3005)."}, "notes": ["The bands, and so the gap, were made self-consistent with spin–orbit coupling, with no atom moved.", "Coordinates of k are in the reciprocal axes of the conventional cell.", "The remaining notes are on the crystal's structure and ground state.", "The gap in r²SCAN is typically 20 to 30% too narrow, by our tests."], "structure": {"cell": {"a": 6.969, "b": 5.096, "c": 6.286, "beta": 105.82}, "sites": [["B", "2a", 0, 0, 0], ["B", "4c", 0.2457, 0.8395, 0.797], ["As", "2b", 0, 0.2132, 0.5], ["O", "4c", 0.0913, 0.1767, 0.1933], ["O", "4c", 0.1522, 0.8361, 0.9561], ["O", "4c", 0.1929, 0.9848, 0.6058]], "relaxed_in": "r²SCAN", "starting_structure": "a calculated one from the Alexandria database"}, "values": {"r²SCAN_gap_without_the_coupling_eV": 5.14, "r²SCAN_gap_with_the_coupling_eV": 5.13, "valence_top_at": "near k = (0.96, 0, −0.44)", "conduction_bottom_at": "near k = (0, 0.06, 0.5)", "valence_spin_splitting_meV": 3, "valence_spin_splitting_coefficient_α_eV_Å": "under 0.05", "conduction_spin_splitting_meV": 18, "conduction_spin_splitting_coefficient_α_eV_Å": 0.13}, "ground_state": {"method": "r²SCAN", "program": "dft", "energy_above_hull_meV_per_atom": 8, "magnetic_order": "none"}, "notes_on_the_results": {"notes": ["Without the coupling, neither edge is a threefold level that lies clear of the other bands, so no split-off energy is given.", "Spins at the valence edge: the band's two branches lie 3.3 meV apart. The edge lies 0.059 Å⁻¹ from the zone-boundary point k = (1, 0, −0.5), where time reversal makes them meet, and under 1 meV higher than the band there. Near that point they have no splitting that is linear in k, or one with a coefficient under 0.05 eV Å. The fit gives about 0.037, which is too small to be resolved here.", "Spins at the conduction edge: the band's two branches lie 18 meV apart. The edge lies 0.069 Å⁻¹ from the zone-boundary point k = (0, 0, 0.5), where time reversal makes them meet, and 3.3 meV lower than the band there. Near that point they part by 2αk, with a linear coefficient α of 0.13 eV Å along [0 1 0], 0.07 roughly along [2 0 1], and next to nothing at right angles to both. The spins turn the opposite way to k as k goes round the point, in Dresselhaus's pattern. Their component along any one axis makes up at most 78% of their squared length, with each direction of k weighted by its splitting squared. Rashba's pattern makes up 0% of the spins' squared length, with the same weights."]}, "run_times": {"this_property": ["r²SCAN+SOC single point with band energies (10 atoms, 96 k-points, with a search for the band edges over many further k-points): 18 s on 16 vCPUs (AMD EPYC)."]}}